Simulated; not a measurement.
{"kind": "a ferroelectric domain wall's energy and its barrier to moving", "material": "HfO₂", "phase": "the polar orthorhombic phase (Pca2₁), with its long axis a, its polar and spacer layers of oxygen stacked along b, and its polar axis c. Its non-polar parent is taken as the cubic fluorite", "condition": "on its own relaxed lattice", "wall": "180° wall on (100), with the tetragonal pattern reversed and the polar layers in register", "domains": "B is A under the operation (a,b,−c) about a cation's site of the cubic fluorite. The tetragonal pattern is the oxygen columns' alternating shift along a.", "route": "As the wall moves, the threefold oxygens pass through the cations' plane, into the next tetrahedron along c.", "method": "Plane-wave PAW DFT at 0 K, with no applied field and no zero-point energy, in our DFT code, whose builds are named with the runs below. The main method is r²SCAN+rVV10, on whose forces the structures were relaxed. The periodic cell has 120 sites and two walls, and is 52 Å long. Its first two vectors are the single domain's, and its third was free. The two domains were joined at a plane and relaxed, from 1 start. The learned potential PET-MAD then relaxed 15 shaken or shifted copies of one wall, and DFT tried 2 of the other forms that it found. The step is a climbing elastic band of 7 images, on which one wall moves by 2.62 Å to its next like place, everywhere at once. PET-MAD relaxed 4 starting paths, and DFT 1 of them, with steps that the potential proposed. For those starts and steps, a rough term for long-range electric fields was added to the potential. All that was done again in r²SCAN and PBEsol, each from its own relaxed crystal. The values in LDA and HSE06 are single points on the main method's structures, stretched to each one's own lattice, which tend to agree better than separate relaxations would. Our DFT code's energies are on a 4×4×1 k-mesh through Γ, where the relaxations had it shifted, at a cutoff of 540 eV (510 in HSE06). Its search for lower electronic states was on for each of those points, which were closed shells, without spin. A real wall moves far more easily, by small nuclei and with the help of heat.", "numerical_checks": "In a few early wurtzites and PbTiO₃, VASP's wall energies and barriers on the same structures lay within 3% of these. In 19 walls a search three times as wide changed no energy by over 0.1%, and lowered no barrier by over 3.4 mJ/m² (7%). In short cells of 17 wurtzites and PbTiO₃ the RPA's wall energies lay 3 to 14% over r²SCAN's, and its barriers within 9%. In AgI, CuI and CuBr its energies were 25 to 290% higher, and its barriers up to 41%. In nine fluorites its energies lay within 3%, but for the Pbca wall's, which were about 10 mJ/m² (35 to 71%) lower, and its barriers were up to 54% higher. In longer cells GaN's values moved by under 1%, and the energy and barrier of PbTiO₃'s 90° wall by 1.5 and 11%.", "series": ["Domain walls in HfO₂, on its own relaxed lattice, changing the wall", "The 180° wall on (100), with the tetragonal pattern reversed and the polar layers in register, moving so that the threefold oxygens pass through the cations' plane, into the next tetrahedron along c, in bulk HfO₂ that is strained across its polar axis, changing the biaxial strain", "The 180° wall on (100), with the tetragonal pattern reversed and the polar layers in register, moving so that the threefold oxygens pass through the cations' plane, into the next tetrahedron along c, in bulk HfO₂ that is strained across its polar axis, changing the strain along a", "The 180° wall on (100), with the tetragonal pattern reversed and the polar layers in register, moving so that the threefold oxygens pass through the cations' plane, into the next tetrahedron along c, in bulk HfO₂ that is strained across its polar axis, changing the strain along b", "The 180° wall on (100), with the tetragonal pattern reversed and the polar layers in register, moving so that the threefold oxygens pass through the cations' plane, into the next tetrahedron along c, in crystals of the fluorite family on their own lattices, changing the crystal"], "lab_check": "No measured wall energy, barrier or binding energy was found for HfO₂ or ZrO₂, so these values are unchecked. Of the first twelve 180° walls calculated in Hf₀.₅Zr₀.₅O₂, the main method's lowest is the one that is locally Pbca, which is the one that has been imaged (PMC8814215). That is a weak test, since earlier calculations agree. A preprint's line scans find more La at two of HfO₂'s walls than in the domains (arXiv:2603.15041), and our mark, set beforehand, was that La paired with a vacancy binds by over 0.05 eV at more than half of the walls. It does so at four of the six that were calculated, one of them by only 0.07 eV, and the other two give no binding, since the vacancy hops. That too is weak, as it tests only a sign, and our rule for telling a hop was settled after those runs.", "wall_energy_mJ_per_m2": {"r²SCAN+rVV10": 268.1, "r²SCAN": 290.7, "PBEsol": 262.4, "LDA": 260.6, "HSE06": 314.1}, "energy_of_the_higher_form_that_the_plain_join_relaxed_to_mJ_per_m2": {"r²SCAN+rVV10": 283.3, "LDA": 280.7, "HSE06": 320.8}, "barrier_to_one_step_mJ_per_m2": {"r²SCAN+rVV10": 30.5, "r²SCAN": 28.5, "PBEsol": 32.7, "LDA": 39.4, "HSE06": 31.8}, "agreement": "The methods agree on the sign of the wall's energy, and span 17% of the largest value. The methods agree on the sign of the barrier, and span 28% of the largest value.", "frame": "The wall lies in the xy plane, with the domain A above it and B below, and a step moves it upwards, so that B grows. From the non-polar parent, A's cations are shifted against its anions towards +x, and B's towards −x, and at a 90° wall both towards +z as well. A row is a line of atoms along x.", "in_r²SCAN+rVV10": {"single_domain": {"lattice_Å": {"a": 5.231, "b": 5.018, "c": 5.043}, "change_of_polarisation_as_the_wall_passes_by_Berry_phases_µC_per_cm2": 136.1}, "expansion_across_the_wall_pm": -5, "offset_of_A's_cation_lattice_from_B's_along_x_and_y_pm": [-21, 0], "rows_across_the_wall": {"columns": "element, height above the wall (Å), shift along x (Å) from the middle of its four cations in the cubic parent", "rows": ["O -7.8 0.579", "O -7.8 -0.001", "O -5.2 0.588", "O -5.2 -0.003", "O -2.6 0.644", "O -2.6 -0.017", "O 0.0 -1.261", "O 0.0 0.000", "O 2.6 -0.644", "O 2.6 0.017", "O 5.2 -0.588", "O 5.2 0.003", "O 7.8 -0.579", "O 7.8 0.001"]}, "bonds_and_charges": {"about": "An ion's neighbours are the counter-ions within 1.27 times the mean of its three shortest bonds.", "in_a_domain": {"Hf": {"ions_by_number_of_neighbours": {"7": 4}, "shortest_mean_longest_bond_Å": [2.029, 2.143, 2.226], "least_and_most_Bader_charge": [2.73, 2.73]}, "O": {"least_and_most_Bader_charge": [-1.37, -1.36]}}, "within_2.9_Å_of_the_wall": {"O": {"least_and_most_Bader_charge": [-1.38, -1.35]}, "Hf": {"ions_by_number_of_neighbours": {"7": 4}, "shortest_mean_longest_bond_Å": [2.014, 2.154, 2.317], "least_and_most_Bader_charge": [2.72, 2.72]}}, "the_same_at_the_top_of_the_step": {"Hf": {"ions_by_number_of_neighbours": {"6": 1, "7": 3}, "shortest_mean_longest_bond_Å": [1.999, 2.144, 2.292], "least_and_most_Bader_charge": [2.72, 2.73]}, "O": {"least_and_most_Bader_charge": [-1.37, -1.35]}}}, "step": {"wall's_area_in_the_cell_Å2": 25.3, "images'_energies_meV": [0, 13, 40, 48, 33, 48, 40, 14, 0], "share_of_the_step's_dipole_by_formal_charges": [0.0, 0.1, 0.2, 0.29, 0.51, 0.71, 0.8, 0.91, 1.0], "furthest_move": "O, by 0.73 Å", "order": "The cell's 2 moving rows go partly out of step.", "field_that_would_tilt_every_image_below_the_start_to_first_order_MV_per_cm": 3.4}}, "in_r²SCAN": {"lattice_Å": {"a": 5.246, "b": 5.03, "c": 5.059}, "change_of_polarisation_as_the_wall_passes_by_Berry_phases_µC_per_cm2": 138.7}, "in_PBEsol": {"lattice_Å": {"a": 5.228, "b": 5.018, "c": 5.042}, "change_of_polarisation_as_the_wall_passes_by_Berry_phases_µC_per_cm2": 135.6}, "beyond_DFT": {"about": "Single points in a shorter cell, of 60 atoms, on the main method's structures and lattice. The RPA is on r²SCAN's orbitals, at 570 eV with a screening cutoff of 400 eV, and its convergence wasn't tested. Our DFT code warned of nothing.", "wall_energy_and_barrier_mJ_per_m2": {"RPA": [282, 36], "r²SCAN": [285, 29]}}, "band_edges": {"about": "On the k-mesh, with the potentials lined up in the middles of the domains.", "r²SCAN+rVV10": {"gap_of_a_single_domain_eV": 4.977, "gap_of_the_cell_with_walls_eV": 4.722, "shifts_of_its_valence_and_conduction_edges_eV": [0.21, -0.05]}, "HSE06": {"gap_of_a_single_domain_eV": 6.106, "gap_of_the_cell_with_walls_eV": 5.864, "shifts_of_its_valence_and_conduction_edges_eV": [0.2, -0.04]}}, "structure_in_r²SCAN+rVV10": {"about": "The atoms within 5.5 Å of the plane where the domains were joined, in Å.", "cell": [[5.043, 0.0, 0.0], [0.0, 5.018, 0.0], [-0.079, -0.098, 52.216]], "atoms": ["Hf 0.099 -0.083 -5.032", "Hf 2.617 2.605 -5.376", "O 1.356 3.560 -3.831", "O 3.879 3.567 -3.976", "O -0.568 0.885 -3.248", "O 1.943 0.890 -4.525", "Hf 0.105 2.608 -2.420", "Hf 2.619 -0.085 -2.762", "O 1.348 4.001 -1.247", "O 3.871 3.955 -1.357", "O -0.476 1.675 -0.581", "O 1.974 1.657 -1.934", "Hf 0.126 -0.102 0.173", "Hf 2.612 2.594 -0.158", "O 1.252 3.354 1.310", "O 3.774 3.692 1.310", "O 0.260 0.751 2.053", "O 2.244 0.751 0.566", "Hf -0.108 2.594 2.777", "Hf 2.378 -0.102 2.446", "O 1.156 4.001 3.866", "O 3.676 3.955 3.977", "O 0.530 1.657 4.554", "O 2.980 1.675 3.201", "Hf -0.115 -0.085 5.382", "Hf 2.399 2.608 5.039"]}, "run_times": ["r²SCAN+rVV10 relaxation of the unit cell in our DFT code, with starts or steps proposed by the learned potential PET-MAD, and its Berry phases (12 atoms): 73 s on 8 vCPUs (AMD EPYC).", "r²SCAN+rVV10 relaxations and elastic bands of a clean wall in our DFT code, with starts or steps proposed by the learned potential PET-MAD and a rough term for long-range fields, 2 runs (60 to 120 atoms): 858 to 5,967 s each on 16 vCPUs (Intel Xeon).", "r²SCAN+rVV10 single points in our DFT code, with a search for lower electronic states (120 atoms): 1,224 s on 16 vCPUs (AMD EPYC).", "LDA relaxation of the unit cell in our DFT code, with starts or steps proposed by the learned potential PET-MAD, and its Berry phases (12 atoms): 55 s on 8 vCPUs (AMD EPYC).", "LDA single points in our DFT code, with a search for lower electronic states (120 atoms): 341 s on 16 vCPUs (AMD EPYC).", "HSE06 relaxation of the unit cell in our DFT code, with starts or steps proposed by the learned potential PET-MAD (12 atoms): 63 s on 8 vCPUs (AMD EPYC).", "HSE06 single points in our DFT code, with a search for lower electronic states (120 atoms): 180 s on one H200.", "r²SCAN relaxation of the unit cell in our DFT code, with starts or steps proposed by the learned potential PET-MAD, and its Berry phases (12 atoms): 61 s on 8 vCPUs (AMD EPYC).", "r²SCAN relaxations and elastic bands of a clean wall in our DFT code, with starts or steps proposed by the learned potential PET-MAD and a rough term for long-range fields (120 atoms): 2,555 s on 16 vCPUs (AMD EPYC).", "r²SCAN single points in our DFT code, with a search for lower electronic states (120 atoms): 1,065 s on 16 vCPUs (AMD EPYC).", "PBEsol relaxation of the unit cell in our DFT code, with starts or steps proposed by the learned potential PET-MAD, and its Berry phases (12 atoms): 63 s on 8 vCPUs (AMD EPYC).", "PBEsol relaxations and elastic bands of a clean wall in our DFT code, with starts or steps proposed by the learned potential PET-MAD and a rough term for long-range fields (120 atoms): 2,768 s on 16 vCPUs (AMD EPYC).", "PBEsol single points in our DFT code, with a search for lower electronic states (120 atoms): 362 s on 16 vCPUs (AMD EPYC).", "single point with r²SCAN, then the RPA, in our DFT code, 4 runs (60 atoms): 102 to 108 s each on one H200."]}